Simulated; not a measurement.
{"formula": "Y2MgZrN", "space_group": "P4/mmm", "property": "optical response and colour of a metal", "method": {"name": "r²SCAN", "program": "dft", "known_error": "In our tests on 21 metals, its reflectance near 633 nm missed the measured one by 4 percentage points in the median, but by 19 to 28 in copper, TiN and AuAl₂, and in an earlier test by 38 in VN."}, "notes": ["The spectrum is that of independent particles, without local fields or spin–orbit coupling. The free electrons' damping isn't calculated, but taken as 0.1 eV. The transitions between bands are smeared by 0.1 eV, and their lifetimes, which would smooth peaks and dips, are left out.", "A reflectance is a flat surface's at normal incidence, and the colour is that of its mirror reflection in daylight. They and ε are means over polarisations. The film is free-standing and has that mean ε, and the sunlight is AM1.5G. The sphere is far smaller than the wavelength, and a value for a range is a mean over photon energy. The dip is the lowest clear local minimum from 390 to 750 nm, and its place is only rough.", "The lowest plasmon is taken as the first energy at which ε₁ rises through zero with an ε₂ under 2, or under 5 if that zero is sharp. The strongest peak of energy loss can lie far higher. Over 8 eV ε₁ often grazes zero, so the plasmon can be many eV wide, and another zero could have counted. Its energy hasn't been tested against measurement."], "structure": {"cell": {"a": 4.862, "c": 4.541}, "sites": [["Y", "2e", 0, 0.5, 0.5], ["Mg", "1a", 0, 0, 0], ["Zr", "1c", 0.5, 0.5, 0], ["N", "1d", 0.5, 0.5, 0.5]], "relaxed_in": "r²SCAN", "starting_structure": "a calculated one from the Alexandria database"}, "values": {"unscreened_plasma_energy_of_free_electrons_eV": 3.3, "least_unscreened_plasma_energy_over_polarisations_eV": 3.24, "polarisation_of_plasmon_and_onset": "none, as they are those of the mean ε", "lowest_plasmon_eV": 11.94, "interband_onset_eV": null, "reflectance_percent": {"450 nm": 49, "550 nm": 46, "633 nm": 43, "650 nm": 44}, "permittivity_at_633_nm": {"ε1": 5.2, "ε2": 14}, "dip_in_reflectance": {"wavelength_nm": 620, "reflectance_percent": 43}, "interband_ε2": {"0.5 eV": 21, "0.75 eV": 23, "1 eV": 21, "1.25 eV": 13, "1.5 eV": 15, "2 eV": 14, "3 eV": 11, "5 eV": 4.8}, "colour_CIELAB": {"L*": 73, "a*": -3, "b*": -3, "C*": 4}, "sunlight_absorbed_by_an_opaque_piece_percent": 52, "daylight_through_a_10_nm_film_percent": 28, "width_of_hyperbolic_range_eV": 0.0, "absorption_of_a_small_sphere_in_water_um2_per_um3": {"400 to 700 nm": 17, "700 to 1350 nm": 7.3}, "mean_interband_ε2_from_800_to_2500_nm": 19}, "ground_state": {"method": "r²SCAN", "program": "dft", "energy_above_hull_meV_per_atom": 70, "magnetic_order": "none"}, "notes_on_the_results": {"notes": ["The free electrons' plasma energy is 3.30 eV (3.2 across c and 3.4 along c). The mean ε₁ first rises through zero at 0.77 eV, but with an ε₂ of 25 that is too damped to count as a plasmon. The lowest zero that is sharp, or has little loss, is the plasmon at 11.94 eV.", "Up to 8 eV, the mean ε₂ of the transitions between bands has local peaks of 23 at 0.8 eV, 17 at 2.3 eV and 5.8 at 6.2 eV. It is already over 1 at 0.3 eV, the lowest energy that is looked at, so no onset is given. A clear window, in which it stays under 1 just above the plasmon, is looked for only where the plasmon lies under 5 eV.", "At 633 nm, depending on the polarisation, it reflects 42% across c and 45% along c, a contrast of 2 points by the unrounded values.", "Between 0.5 and 5 eV, a small sphere of it in water absorbs with its most prominent peak at 4.30 eV, where its cross-section for each volume is 90 μm² per μm³ and ε is −2.8 + 4.5i for the polarisation that absorbs most. The sphere's plasmon needs ε₁ near −3.5 and a small ε₂.", "From 5.11 eV to 5.82 eV, ε₁ is negative for one polarisation and positive for another, and that is the widest of several such stretches. But to count as hyperbolic it has to be larger in size than ε₂ in both, and no such range is 0.05 eV wide. Within that stretch it comes nearest at 5.48 eV, where ε is −0.76 + 4.4i across c and 2.4 + 5.7i along c."]}, "run_times": {"this_property": ["r²SCAN single point with independent-particle optics (5 atoms, 588 k-points, 294-point k-mesh for the optics, 73 bands, k·p interpolation between the k-points): 51 s on 4 vCPUs (Intel Xeon)."]}}